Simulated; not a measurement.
{"formula": "SiSeS", "space_group": "Ima2", "property": "band gap", "method": {"name": "HSE06, without phonons or spin–orbit coupling, but for the values that name the coupling", "program": "dft", "known_error": "In our tests on 150 semiconductors to which it gave 1 to 4 eV, HSE06 missed the measured gap by 0.3 eV on average, and was up to about 1 eV too narrow in ionic ones."}, "notes": ["HSE06's band edges were sought on its k-mesh, at points where the ground state's bands lie at or near their edges, and where its own levels pointed to a narrower gap. So a place that symmetry doesn't fix is usually taken from those bands, and is only rough.", "Coordinates of k are in the reciprocal axes of the conventional cell."], "values": {"band_gap_eV": 3.21, "gap_type": "indirect", "valence_top_at": "near k = (0, 0.57, 0)", "conduction_bottom_at": "zone-boundary point k = (0, 0, 1)", "least_direct_gap_eV": 3.37, "least_direct_gap_at": "zone-boundary point k = (0, 0, 1)", "band_gap_with_spin_orbit_eV": 3.2}, "structure": {"cell": {"a": 5.672, "b": 5.731, "c": 9.7}, "sites": [["Si", "4a", 0, 0, 0], ["Se", "4b", 0.25, 0.2289, 0.1238], ["S", "4b", 0.25, 0.6974, 0.383]], "relaxed_in": "r²SCAN+rVV10", "starting_structure": "a calculated one from the Open Quantum Materials Database"}, "ground_state": {"method": "r²SCAN+rVV10", "program": "dft", "energy_above_hull_meV_per_atom": 15, "band_gap_eV": 2.53, "magnetic_order": "none"}, "notes_on_the_results": {"notes": ["The gap with spin–orbit coupling is HSE06's, less the 0.01 eV that the coupling takes from the gap in r²SCAN on this structure."]}, "run_times": {"this_property": ["HSE06 single point with band energies (6 atoms, 4×4×4 k-mesh, bands at 1 k-point): 13 s on 16 vCPUs (AMD EPYC).", "r²SCAN single point, 2 runs (6 atoms): 5 s (72 k-points) and 15 s (245 k-points) on 4 vCPUs (AMD EPYC).", "r²SCAN single point with band energies, 2 runs (6 atoms, 72 k-points): 11 s (bands at 11 k-points) and 18 s (bands at 78 k-points) on 4 vCPUs (AMD EPYC).", "r²SCAN+SOC single point with band energies (6 atoms, 72 k-points, with a search for the band edges over many further k-points): 19 s on 16 vCPUs (AMD EPYC).", "Together these used 12 vCPU-minutes.", "Of these, the runs added for a study of the band edges with spin–orbit coupling (methods run: r²SCAN, r²SCAN+SOC) used 8.3 vCPU-minutes.", "A calculation may also rest on runs that weren't added for it."]}}